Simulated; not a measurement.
{"formula": "Cs2BaPbSb2", "space_group": "Pmc2_1", "property": "Bader charges", "method": {"name": "r²SCAN+rVV10, with Bader's analysis of the density", "program": "our DFT code", "known_error": "In our tests on over 100 crystals, our DFT code's and VASP's mean charges of an element differed by 0.01 e in the median, and by about 0.3 e at most, in perchlorates, where our DFT code's match a calculation with all the electrons."}, "notes": ["Sites are numbered by element in the order of the structure's list, and are given only where an element's atoms differ by 0.05 e or more.", "A Bader charge is not an oxidation state: in a salt it's usually smaller, and in an alloy it also counts how the atoms share the space.", "Our own script averages the atoms' charges, and gives any maximum of the density on a bond between two like atoms of a non-metal or metalloid to those atoms.", "The values leave out spin–orbit coupling.", "The remaining notes are on the crystal's structure and ground state.", "The ground state's two gaps alone don't show whether spin–orbit coupling has inverted the bands.", "Without spin–orbit coupling, the gap in r²SCAN+rVV10 of a compound of Pb, Bi or Po can be far wider than the real one, as it is in PbTe and Bi₂Te₃.", "With spin–orbit coupling a gap in r²SCAN+rVV10 is usually too narrow, unless the bands are inverted, so it needn't be nearer the real one than the gap without."], "values": {"mean_charges_e": {"Cs": 0.66, "Ba": 1.29, "Pb": -0.03, "Sb": -1.3}, "charges_of_unlike_sites_e": {"Sb1": -1.19, "Sb2": -1.4}, "mean_basin_volumes_Å3": {"Cs": 40.5, "Ba": 31.5, "Pb": 37.4, "Sb": 52.0}}, "structure": {"cell": {"a": 4.885, "b": 10.497, "c": 9.902}, "sites": [["Cs", "2a", 0, 0.1895, 0], ["Cs", "2b", 0.5, 0.0853, 0.3119], ["Ba", "2a", 0, 0.4455, 0.4246], ["Pb", "2b", 0.5, 0.2965, 0.7296], ["Sb", "2a", 0, 0.1625, 0.5957], ["Sb", "2b", 0.5, 0.4318, 0.1488]], "relaxed_in": "r²SCAN+rVV10", "starting_structure": "a calculated one from the Alexandria database"}, "ground_state": {"method": "r²SCAN+rVV10", "program": "our DFT code", "energy_above_hull_meV_per_atom": 0, "magnetic_order": "none"}, "run_times": {"this_property": ["Our DFT code, r²SCAN+rVV10 single point with Bader charges (12 atoms, 72 k-points): 92 s on 4 vCPUs (Intel Xeon)."]}}